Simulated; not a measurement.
{"formula": "BiGaO2S", "space_group": "P4mm", "property": "electronic permittivity and Born charges", "method": {"name": "HSE06 perturbation theory, with the ions held, on the structure from r²SCAN", "program": "dft", "known_error": "In our tests of HSE06 on 19 crystals without moments, the electronic permittivity was typically 2% from the measured one, and at worst 35% too low."}, "notes": ["The indices and the reflectance, at normal incidence, hold well below the gap and above the vibrations, and the polarisability is by Clausius and Mossotti's relation. A single permittivity is a mean over directions, and the single index and the reflectance follow from the mean electronic permittivity. The principal indices are listed lowest first, and the birefringence is their spread.", "Tensors have x along a and y in the plane of a and b, and a Born tensor is that of the atom at its site's listed position, with a row for each direction of the field.", "The structure's stability wasn't tested in HSE06.", "The values leave out spin–orbit coupling."], "caution": "The crystal's structure or ground state is in some doubt; see the notes after the results.", "structure": {"cell": {"a": 3.781, "c": 5.647}, "sites": [["Bi", "1a", 0, 0, 0], ["Ga", "1b", 0.5, 0.5, 0.3658], ["O", "2c", 0.5, 0, 0.246], ["S", "1b", 0.5, 0.5, 0.7605]], "relaxed_in": "r²SCAN", "starting_structure": "a calculated one from the Open Quantum Materials Database"}, "values": {"electronic_permittivity": 6.16, "refractive_index": 2.48, "principal_refractive_indices": [2.314, 2.56, 2.56], "birefringence": 0.246, "reflectance_below_the_gap": 0.181, "electronic_polarisability_Å3_per_formula_unit": 12.2, "electronic_permittivity_tensor": [[6.56, 0, 0], [0, 6.56, 0], [0, 0, 5.35]], "born_charges_e": [{"site": "Bi", "mean": 5.07, "tensor": [[5.92, 0, 0], [0, 5.92, 0], [0, 0, 3.37]]}, {"site": "Ga", "mean": 3.35, "tensor": [[2.91, 0, 0], [0, 2.91, 0], [0, 0, 4.22]]}, {"site": "O", "mean": -2.93, "tensor": [[-3.48, 0, 0], [0, -2.78, 0], [0, 0, -2.55]]}, {"site": "S", "mean": -2.55, "tensor": [[-2.58, 0, 0], [0, -2.58, 0], [0, 0, -2.49]]}]}, "ground_state": {"method": "r²SCAN", "program": "dft", "energy_above_hull_meV_per_atom": 73, "magnetic_order": "none"}, "notes_on_the_results": {"notes": ["The remaining notes are on the crystal's structure and ground state.", "Spin–orbit coupling narrows the gap in r²SCAN little, if at all. In our tests on such compounds of Pb, Bi or Po, that gap was typically 20 to 30% narrower than HSE06's, which may itself be too wide."]}, "run_times": {"this_property": ["HSE06 single point (5 atoms, 64 k-points): 5 s on 16 vCPUs (AMD EPYC).", "HSE06 DFPT permittivity and Born charges with their ground state (5 atoms, 64 k-points, further k-points of its own for the field's response): 19 s on 16 vCPUs (AMD EPYC).", "Together these used 6.4 vCPU-minutes."]}}